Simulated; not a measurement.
{"formula": "La2FeGaO6", "space_group": "P2_1/c", "property": "lattice thermal conductivity", "of": {"temperature_K": 600}, "method": {"name": "the phonons' Boltzmann equation with three-phonon, four-phonon and isotope scattering but none by spins, and wave-like tunnelling between branches, on forces from r²SCAN+U", "program": "The DFT code, phono3py 4.13 and FourPhonon 1.3, with our own scripts for the force constants", "known_error": "In our test of r²SCAN near 300 K on 7 crystals with such strongly damped phonons, it was typically a factor of 1.4 from the measured value, and mostly too low. None of those was a metal or a magnet, or held hydrogen."}, "notes": ["The crystal is taken as perfectly ordered, and any mixing of its elements on one kind of site, as in a solid solution, would usually lower the conductivity, and greatly if their masses differ widely.", "The conductivity is a mean over directions, for the perfect lattice as it is at 0 K, whether or not that survives to this temperature.", "The force constants were fitted to the forces in 36 randomly displaced supercells, with Born charges found by perturbation theory with PBEsol+U, on the crystal as relaxed in that, with a U of 3.5 eV on Fe.", "The strongest bonds set the cubic forces' share, which says little of a loosely held atom.", "The carriers' medians are weighted by the heat that each mode carries, and that of the free path needn't be the product of the other two. These medians follow whichever modes still carry the heat, so more scattering can raise them.", "Branches are counted from the lowest at each wavevector.", "The phonons' mesh has 405 wavevectors, and a listed mode's share of the heat is that of all its equivalent wavevectors together. The modes nearest Γ also stand for the longer waves that the mesh misses, so their shares, and those of the lowest frequencies, depend on the mesh.", "Tunnelling between branches is in the conductivity, and is left out of the shares of the heat and of the medians.", "The heat capacity and the diffusivity too are the vibrations' alone.", "Wavevectors q are in the reciprocal axes of the conventional cell.", "The remaining notes are on the crystal's structure and ground state.", "In our tests on oxides, the gap in r²SCAN with a U missed measured ones by 0.5 eV on average, and was about as often too wide as too narrow.", "r²SCAN+U can choose the wrong magnetic order, or give one to a crystal that really has none."], "caution": "Some of these results are doubtful; see the notes after them.", "values": {"conductivity_W_per_m_K": 2.6, "conductivity_by_axis_W_per_m_K": {"a": 2.9, "b": 2.5, "c": 2.6}, "principal_conductivities_W_per_m_K": [2.5, 2.5, 2.9], "isotopically_pure_conductivity_W_per_m_K": 2.6, "conductivity_in_100_nm_grains_W_per_m_K": 2.2, "conductivity_by_axis_within_one_100_nm_grain_W_per_m_K": {"a": 2.3, "b": 2.1, "c": 2.1}, "frequency_below_which_heat_is_carried_in_100_nm_grains_cm-1": {"50%": 65, "90%": 339}, "percent_of_heat_by_the_lowest_three_branches_in_100_nm_grains": 62, "lattice_thermal_diffusivity_mm2_per_s": 0.81, "isochoric_heat_capacity_MJ_per_m3_K": 3.25, "heat_carriers": {"median_free_path_nm": 21, "median_speed_km_per_s": 3.1, "median_lifetime_ps": 5.7, "percent_of_heat_capacity_that_carries_half_the_heat": 0.32}, "frequency_below_which_heat_is_carried_cm-1": {"50%": 55, "90%": 275}, "percent_of_heat_by_frequency_cm-1": {"0 to 50": 35, "50 to 100": 41, "100 to 150": 4, "150 to 200": 4, "200 to 250": 4, "250 to 300": 3, "300 to 350": 2, "350 to 400": 2, "over 400": 5}, "percent_of_heat_by_branch": {"1": 21, "2": 29, "3": 21, "4": 1, "5": 3, "6": 1, "7 to 60": 23}, "modes_that_carry_the_most_heat": [{"branch": 3, "at": "q = (1/9, 0, −1/5)", "equivalent_wavevectors": 2, "frequency_cm-1": 51, "speed_km_per_s": 6.4, "lifetime_ps": 16, "percent_of_heat": 5.5}, {"branch": 3, "at": "q = (1/9, 0, 0)", "equivalent_wavevectors": 2, "frequency_cm-1": 55, "speed_km_per_s": 6.4, "lifetime_ps": 13, "percent_of_heat": 4.7}, {"branch": 2, "at": "q = (0, 1/9, 0)", "equivalent_wavevectors": 2, "frequency_cm-1": 25, "speed_km_per_s": 3.7, "lifetime_ps": 34, "percent_of_heat": 3.4}, {"branch": 1, "at": "q = (0, 0, 1/5)", "equivalent_wavevectors": 2, "frequency_cm-1": 31, "speed_km_per_s": 3.5, "lifetime_ps": 22, "percent_of_heat": 2.4}, {"branch": 2, "at": "q = (1/9, 1/9, −1/5)", "equivalent_wavevectors": 4, "frequency_cm-1": 36, "speed_km_per_s": 3.4, "lifetime_ps": 15, "percent_of_heat": 2.4}, {"branch": 2, "at": "q = (1/9, 1/9, 0)", "equivalent_wavevectors": 4, "frequency_cm-1": 36, "speed_km_per_s": 3.2, "lifetime_ps": 16, "percent_of_heat": 2.3}, {"branch": 3, "at": "q = (1/9, 1/9, −1/5)", "equivalent_wavevectors": 4, "frequency_cm-1": 63, "speed_km_per_s": 5.6, "lifetime_ps": 5.2, "percent_of_heat": 2.2}, {"branch": 2, "at": "q = (1/9, 0, −1/5)", "equivalent_wavevectors": 2, "frequency_cm-1": 26, "speed_km_per_s": 3.5, "lifetime_ps": 22, "percent_of_heat": 2.2}], "heat_capacity_weighted_anharmonic_linewidth_percent_of_frequency": 6.9, "cubic_forces_at_classical_thermal_displacements_percent_of_harmonic": 20, "four_phonon_percent_of_heat_carrying_phonons_scattering": 11, "tunnelling_percent_of_conductivity": 29}, "structure": {"cell": {"a": 5.545, "b": 5.55, "c": 9.595, "beta": 125.24}, "sites": [["La", "4e", 0.2567, 0.0281, 0.7502], ["Fe", "2a", 0, 0, 0], ["Ga", "2d", 0.5, 0, 0.5], ["O", "4e", 0.178, 0.0131, 0.2522], ["O", "4e", 0.262, 0.7172, 0.0397], ["O", "4e", 0.3224, 0.2211, 0.0398]], "relaxed_in": "r²SCAN+U (U = 2.5 eV on Fe)", "starting_structure": "a calculated one from the Materials Project"}, "ground_state": {"method": "r²SCAN+U", "program": "dft", "energy_above_hull_meV_per_atom": 11, "magnetic_order": "antiferromagnetic"}, "notes_on_the_results": {"notes": ["The direction of the lowest principal value lies along b.", "The forces are those of the antiferromagnetic state that was calculated, at 0 K. Its spins then have less symmetry than the crystal, so the fit averages the force constants over their domains, and misses the harmonic forces by 0.3%. Heat that the spins carry is left out, and so is their scattering of phonons. That scattering would lower the lattice's part, above all where the spins are disordered. In our test at 300 K, MnF₂, MnO and MnTe, and NiO and Fe₂O₃ with a U, came out at 0.7 to 1.4 times their measured conductivities, but Cr₂O₃ at 3.4 times.", "The conductivity would be 10% higher without four-phonon scattering, and unchanged in the relaxation-time approximation.", "Our own correction for the longest sound waves, which phono3py's mesh samples poorly, gives 13% of the conductivity.", "The grains' walls are taken to scatter every phonon. The conductivity in grains includes 0.75 W/(m K) of tunnelling, which was calculated again with the walls' scattering added to the modes' widths. The values by axis within one grain include tunnelling.", "Tunnelling isn't calculated again for the mean values without four-phonon scattering and with one isotope of each element, but is held at 0.75 W/(m K).", "By the fitted force constants, the lowest optical mode at Γ is 79 cm⁻¹, moving the atoms mostly along b, with 84% of its kinetic energy on La and 16% on O; and the lowest mode of the waves that double the cell, at q = (0, 0, 1/2), is 64 cm⁻¹, moving the atoms mostly along b, with 76% of its kinetic energy on La and 13% on O. A mode can be low because its atoms are heavy, so these shares needn't show which atom is held most loosely.", "At 600 K its phonons are strongly damped. Heat then also shifts their frequencies, which is left out, and can change the value by a third or more.", "A separate calculation of its harmonic spectrum, by frozen waves, found no imaginary mode at its own wavevectors."]}, "run_times": {"this_property": ["Drawing of randomly displaced supercells: 3 s on 4 vCPUs (AMD EPYC).", "r²SCAN+U single point, 40 runs (spin-polarised): from 38 s (120 atoms, 4 k-points) to 2.1 min (200 atoms, 4 k-points) on 16 vCPUs, summing to 44 min.", "PBEsol+U single point, 2 runs (40 atoms, spin-polarised): 16 s (16 k-points) and 39 s (90 k-points) on 16 vCPUs (AMD EPYC).", "PBEsol+U relaxation (40 atoms, 16 k-points, spin-polarised, 6 steps): 29 s on 16 vCPUs (AMD EPYC).", "PBEsol+U single point with band energies, 3 runs (40 atoms, 90 k-points, spin-polarised): from 39 s (bands at 17 k-points) to 80 s (bands at 93 k-points) on 16 vCPUs (AMD EPYC), summing to 2.9 min.", "PBEsol+U DFPT permittivity and Born charges with their ground state (40 atoms, 36 k-points, further k-points of its own for the field's response, spin-polarised): 2.6 min on 16 vCPUs (AMD EPYC).", "phono3py and FourPhonon, phonon Boltzmann transport with three-phonon scattering and randomly sampled four-phonon processes, after a fit of force constants to given forces (20 atoms, 405 three-phonon q-points): 5.6 min on 16 vCPUs (Intel Xeon).", "Together these used 15 vCPU-hours."]}}